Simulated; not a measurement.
{"formula": "Co2FePdSe6", "space_group": "R3", "property": "magnetocrystalline anisotropy and orbital moments", "method": {"name": "r²SCAN with spin–orbit coupling, in the projected form, by second variation, summed by tetrahedra, without the spins' canting", "program": "dft", "known_error": "On 20 ferromagnetic metals in our tests, given their measured structures and orders, it had the measured easy direction for 16 and the anisotropy constant within a factor of two for 10, but another order can reverse its sign. r²SCAN has no unique form for spins that can tilt. On 60 random magnets with small cells, in the DFT code but with smearing, older PAW data and coarser k-meshes, the spin–orbit part in its multicollinear form, which we trust less, differed from the projected form's by a median of 21%, and had the other sign for 6."}, "notes": ["These values belong to the calculated collinear order, which may well not be the real one, and another order would have others.", "The anisotropy field is 2K/M, the magnetic hardness is √(K/μ₀M²), and the bound on the energy product is for a coercivity as large as that field.", "The anisotropy is for 0 K, and includes the dipolar energy. We haven't tested the orbital moments against measurements.", "An element's sites are numbered as they come in the structure.", "The remaining notes are on the crystal's structure and ground state.", "Without a U, r²SCAN can turn an insulating sulfide or selenide with moments into a metal, as r²SCAN did GaV₄S₈ in our tests, though most such metals had no gap in HSE06 either.", "r²SCAN can give a metal moments that are too large, or that the real one lacks, and can choose the wrong order."], "caution": "The crystal's structure or ground state is in some doubt; see the notes after the results.", "values": {"anisotropy_constant_MJ_per_m3": 0.46, "anisotropy_energy_meV_per_magnetic_atom": 0.17, "easy_axis": "c", "direction_is_clear_of_the_k_point_error": true, "anisotropy_field_T": 5.5, "magnetic_hardness_parameter": 3.62, "bound_on_the_energy_product_kJ_per_m3": 9, "spin_magnetisation_T": 0.21, "orbital_moments_μB": {"spins along c": {"Co1": 0.03, "Co2": 0.034, "Fe": 0.083, "Se1": 0.006, "Se2": 0.005}, "spins along a": {"Co1": 0.037, "Co2": 0.042, "Fe": 0.065, "Se1": 0.004, "Se2": 0.004}}}, "structure": {"cell": {"a": 6.252, "c": 15.881}, "sites": [["Co", "3a", 0, 0, 0], ["Co", "3a", 0, 0, 0.4999], ["Fe", "3a", 0, 0, 0.6906], ["Pd", "3a", 0, 0, 0.1932], ["Se", "9b", 0.0087, 0.3204, 0.0923], ["Se", "9b", 0.0174, 0.7033, 0.5965]], "relaxed_in": "r²SCAN", "starting_structure": "a calculated one from the Alexandria database"}, "ground_state": {"method": "r²SCAN", "program": "dft", "energy_above_hull_meV_per_atom": 115, "magnetic_order": "ferromagnetic", "kind_of_order_is_decided_in_this_method": false}, "notes_on_the_results": {"notes": ["Spin–orbit coupling is added to the collinear state by second variation. In r²SCAN the spin moments within atomic spheres are Co1 0.71, Co2 0.82, Fe 2.20, Se1 −0.06, Se2 −0.07 μB. The magnetic atoms are taken to be those of Co1, Co2 and Fe.", "The easy axis is c. Spins at right angles to it, along a, cost 0.170 meV per magnetic atom more, so K = 0.46 MJ/m³, to within about 0.03 from the k-points and how they are summed.", "In meV per magnetic atom, the energy along a less that along c is made of +0.187 from spin–orbit coupling in second variation with smearing, −0.019 from removing the smearing and +0.002 from the dipolar fields between the atoms (without a sample's shape). Half the change in each element's spin–orbit energy is Co −0.012, Fe +0.103, Pd −0.020, Se +0.131. That splits what two elements cause together equally between them, and would add up to the first part if second order were exact.", "Orbital moments are means over a site's atoms, projected on orthogonalised (Löwdin) atomic orbitals, in second variation, and positive where parallel to the atom's spin.", "The dipolar part is summed over the spin density of the run without spin–orbit coupling. It leaves out each atom's field on itself, taking an atom to be all the points that lie nearest to it.", "In its projected form, r²SCAN sees the spin density only along the direction that is being tested, so a tilt of the spins away from that direction has no exchange field. Symmetry lets the spins cant when they lie along some of these directions. The projected form leaves out the energy of that canting, which can exceed the whole anisotropy, and reverse its sign.", "The finest k-mesh has 5,832 points. The directions' energies are summed on it by tetrahedra, which have no smearing but converge more slowly with the k-mesh. The density, the spin and orbital moments and the elements' shares have a Gaussian smearing of 0.1 eV. The PAW data and the cutoff, of 561 eV, are the defaults of the DFT code.", "The remaining notes are on the crystal's structure and ground state.", "The search of magnetic orders also led to another form, with space group P1 and 18.22 Å³ per atom, which is 4 meV per atom lower.", "The magnetic order is undecided, since the lowest states are too close to rank with confidence."]}, "run_times": {"this_property": ["r²SCAN single point (10 atoms, 6×6×6 k-mesh, spin-polarised): 75 s on 4 vCPUs (Intel Xeon).", "NumPy and SciPy, dipolar sum over the spin density: 7 s on 4 vCPUs (Intel Xeon).", "r²SCAN single point with force-theorem magnetic anisotropy, continued from the converged state, 2 runs (10 atoms, 6×6×6 k-mesh, spin-polarised): 11 min (12×12×12 k-mesh for the non-self-consistent bands) and 23 min (18×18×18 k-mesh for the non-self-consistent bands) on 4 vCPUs (Intel Xeon).", "Together these used 2.4 vCPU-hours."]}}